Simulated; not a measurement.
{"material": "amorphous Mg₀.₆Ga₀.₄O₁.₂ on GaSb", "family": "amorphous insulators on silicon, germanium and other cubic channels", "design": {"channel": "GaSb", "host": "Mg", "guest": "Ga", "share": 0.4, "nitrogen": 0}, "what": "one periodic stack of amorphous Mg₀.₆Ga₀.₄O₁.₂ and GaSb(001), with two interfaces", "formula": "Ga84Mg54O120Sb40", "method": "A stack is periodic, with two abrupt interfaces on GaSb(001), and has no native oxide, interlayer, hydrogen or fixed charge. Both of the channel's faces end in Ga. The insulator has just enough extra anions to take the electrons of the faces' cut bonds. The insulator was melted and quenched between the faces by the learned potential PET-MAD, with every mass set to 25 u, under restraints that keep the channel whole, its back bonds free of anions, the anions apart and the film unpolarised. Then r²SCAN relaxed it for up to about eight steps at one k-point, with the channel's inner planes held, and lined up the two sides by the potentials at their atoms. The insulator's edges are medians over 6 cells of the glass alone, which PET-MAD quenched and r²SCAN relaxed. They are from PBE0 with 1/ε∞ of exact exchange, in one snapshot of PET-MAD's zero-point and 300 K vibrations. The channel's edges are HSE06's at r²SCAN's lattice, with the valence edge raised as spin–orbit coupling raises r²SCAN's. The code is our DFT code, but for the channel's lattice and spin–orbit shift and the glass's ε∞, which are VASP's.", "check_against_measurements": {"summary": "This method failed its check, against internal photoemission from one group on 12 channels and photoemission from seven groups on silicon. Between channels, a change in the insulator's conduction edge over the channel's valence edge was 0.68 eV off (root mean square), where 0.5 was allowed and predicting no change gives 0.70. A change of insulator was 0.69 eV off for electrons, against 0.64, and 0.87 for holes, against 0.92. Without silica, both were about twice as far off as predicting no change. Against internal photoemission, the conduction edges of insulators other than silica lay 0.5 eV too low on silicon, on average, and 0.5 eV too high on germanium. Barriers for holes were 0.7 eV too high on average, and Al₂O₃'s and HfO₂'s on silicon 0.9 to 2.3 eV too high. Nine of the alloy channels weren't compared, SiGe among them. The channel's gap, which the barrier for electrons subtracts, is unchecked, as are the density, the permittivity and the bonds.", "properties": {}}, "caveats": ["The potential feels no long-range field, and it sets where the ions near the interface end up, and so the interface's dipole. Melting eight pairs again in r²SCAN moved their mean barriers by up to 0.7 eV, and the standard errors leave that out.", "A stack has a gap if r²SCAN gives it over 0.3 eV at its one k-point. The others are averaged in, and the mean is unsound if they are the majority.", "By our own rule, a cell is partly crystallised if its cations' strongest Bragg peak is over half a perfect crystal's. Glassy ones have 0.15 to 0.4 of it, and some lie between.", "The hybrid's gaps of these glasses can miss those of real films by about 2 eV either way. Silica's is 9.9 eV against a measured 8.9 (Afanas'ev and Stesmans, 2000)."], "this_stack": {"electron_barrier_ev": 0.169, "hole_barrier_ev": 4.629, "r2scan_gap_at_one_k_point_ev": 0.467}, "mean_of_all_stacks": {"electron_barrier_ev": 0.905, "hole_barrier_ev": 3.893, "percent_with_a_gap": 100.0}, "partly_crystallised": false, "strongest_bragg_peak_of_the_cations": 0.133, "mean_atom_of_the_channel_faces": {"bonds_to_insulator_anions": 2.0, "bonds_to_insulator_cations": 0.312, "bonds_along_the_face": 0.0, "share_with_under_four_bonds": 0.0}, "largest_force_left_ev_angstrom": 0.028, "quench_ps": 13.8, "structure_from_learned_potential": {"lattice_angstrom": [[12.272, 0.0, 0.0], [0.0, 12.272, 0.0], [0.0, 0.0, 35.591]], "sites_fractional": [["Ga", 0.0016, 0.9893, 0.421], ["Ga", 0.2756, 0.251, 0.4276], ["Ga", 0.9899, 0.473, 0.4318], ["Ga", 0.2643, 0.7869, 0.4329], ["Ga", 0.4632, 0.982, 0.4305], ["Ga", 0.7763, 0.2769, 0.4411], ["Ga", 0.4703, 0.4589, 0.4397], ["Ga", 0.7912, 0.8042, 0.4338], ["Sb", 0.1279, 0.3671, 0.3886], ["Sb", 0.3828, 0.1234, 0.3825], ["Sb", 0.1282, 0.8657, 0.3817], ["Sb", 0.3797, 0.627, 0.3961], ["Sb", 0.6278, 0.3744, 0.3941], ["Sb", 0.8736, 0.1367, 0.3902], ["Sb", 0.624, 0.877, 0.3904], ["Sb", 0.8779, 0.6306, 0.393], ["Ga", 0.9997, 0.2502, 0.3449], ["Ga", 0.2511, 0.0004, 0.3428], ["Ga", 0.994, 0.742, 0.3437], ["Ga", 0.2525, 0.5045, 0.3483], ["Ga", 0.5098, 0.257, 0.3449], ["Ga", 0.7495, 0.0045, 0.347], ["Ga", 0.5023, 0.746, 0.3473], ["Ga", 0.7491, 0.504, 0.3487], ["Sb", 0.125, 0.125, 0.3017], ["Sb", 0.375, 0.375, 0.3017], ["Sb", 0.125, 0.625, 0.3017], ["Sb", 0.375, 0.875, 0.3017], ["Sb", 0.625, 0.125, 0.3017], ["Sb", 0.875, 0.375, 0.3017], ["Sb", 0.625, 0.625, 0.3017], ["Sb", 0.875, 0.875, 0.3017], ["Ga", 0.0, 0.0, 0.2586], ["Ga", 0.25, 0.25, 0.2586], ["Ga", 0.0, 0.5, 0.2586], ["Ga", 0.25, 0.75, 0.2586], ["Ga", 0.5, 0.0, 0.2586], ["Ga", 0.75, 0.25, 0.2586], ["Ga", 0.5, 0.5, 0.2586], ["Ga", 0.75, 0.75, 0.2586], ["Sb", 0.125, 0.375, 0.2155], ["Sb", 0.375, 0.125, 0.2155], ["Sb", 0.125, 0.875, 0.2155], ["Sb", 0.375, 0.625, 0.2155], ["Sb", 0.625, 0.375, 0.2155], ["Sb", 0.875, 0.125, 0.2155], ["Sb", 0.625, 0.875, 0.2155], ["Sb", 0.875, 0.625, 0.2155], ["Ga", 0.0, 0.25, 0.1724], ["Ga", 0.25, 0.0, 0.1724], ["Ga", 0.0, 0.75, 0.1724], ["Ga", 0.25, 0.5, 0.1724], ["Ga", 0.5, 0.25, 0.1724], ["Ga", 0.75, 0.0, 0.1724], ["Ga", 0.5, 0.75, 0.1724], ["Ga", 0.75, 0.5, 0.1724], ["Sb", 0.125, 0.125, 0.1293], ["Sb", 0.375, 0.375, 0.1293], ["Sb", 0.125, 0.625, 0.1293], ["Sb", 0.375, 0.875, 0.1293], ["Sb", 0.625, 0.125, 0.1293], ["Sb", 0.875, 0.375, 0.1293], ["Sb", 0.625, 0.625, 0.1293], ["Sb", 0.875, 0.875, 0.1293], ["Ga", 0.9998, 0.9983, 0.0833], ["Ga", 0.2537, 0.2492, 0.0876], ["Ga", 0.9965, 0.4997, 0.0839], ["Ga", 0.2466, 0.7556, 0.0855], ["Ga", 0.4961, 0.0021, 0.0857], ["Ga", 0.7499, 0.2538, 0.0846], ["Ga", 0.5012, 0.4964, 0.0848], ["Ga", 0.7539, 0.7483, 0.084], ["Sb", 0.133, 0.3727, 0.0458], ["Sb", 0.3722, 0.1293, 0.0417], ["Sb", 0.1287, 0.874, 0.0373], ["Sb", 0.3752, 0.6294, 0.045], ["Sb", 0.6207, 0.3715, 0.0377], ["Sb", 0.8867, 0.1411, 0.0416], ["Sb", 0.6213, 0.8765, 0.0438], ["Sb", 0.8785, 0.6277, 0.037], ["Ga", 0.045, 0.2394, 0.9953], ["Ga", 0.2279, 0.0323, 0.9952], ["Ga", 0.044, 0.7151, 0.9918], ["Ga", 0.2414, 0.5165, 0.0034], ["Ga", 0.5114, 0.2243, 0.9926], ["Ga", 0.7327, 0.03, 0.0088], ["Ga", 0.5078, 0.7357, 0.0007], ["Ga", 0.7155, 0.5309, 0.9979], ["O", 0.3488, 0.6581, 0.86], ["O", 0.4903, 0.2242, 0.532], ["Ga", 0.6519, 0.9168, 0.6607], ["O", 0.2416, 0.6894, 0.7222], ["Ga", 0.264, 0.9976, 0.7699], ["Ga", 0.1379, 0.9504, 0.6411], ["O", 0.4252, 0.129, 0.8802], ["O", 0.765, 0.973, 0.769], ["O", 0.9374, 0.7989, 0.7973], ["O", 0.864, 0.6126, 0.6065], ["O", 0.3629, 0.3571, 0.4476], ["O", 0.1073, 0.1099, 0.9759], ["O", 0.7845, 0.7968, 0.5619], ["Mg", 0.404, 0.7045, 0.7362], ["O", 0.7424, 0.7816, 0.4829], ["Mg", 0.0335, 0.0671, 0.7207], ["O", 0.9066, 0.0279, 0.5364], ["O", 0.0294, 0.7477, 0.5978], ["Mg", 0.8548, 0.4687, 0.8393], ["O", 0.7197, 0.7032, 0.8092], ["O", 0.51, 0.9507, 0.6726], ["O", 0.159, 0.1035, 0.759], ["Mg", 0.9707, 0.9396, 0.4958], ["Mg", 0.4797, 0.9131, 0.7863], ["O", 0.548, 0.3338, 0.777], ["O", 0.9989, 0.7925, 0.5166], ["O", 0.1768, 0.8723, 0.766], ["Mg", 0.8726, 0.8732, 0.9403], ["Mg", 0.3688, 0.3164, 0.5027], ["O", 0.3997, 0.1659, 0.6802], ["Ga", 0.8443, 0.7428, 0.5197], ["O", 0.4659, 0.8031, 0.5215], ["O", 0.5293, 0.5202, 0.8267], ["O", 0.786, 0.9907, 0.9606], ["O", 0.5803, 0.9606, 0.9156], ["Mg", 0.3217, 0.155, 0.923], ["Mg", 0.0525, 0.5587, 0.8736], ["O", 0.7635, 0.9647, 0.6887], ["Ga", 0.8396, 0.2648, 0.6919], ["O", 0.664, 0.9991, 0.532], ["O", 0.6212, 0.633, 0.5493], ["Mg", 0.9211, 0.0312, 0.8607], ["Mg", 0.1008, 0.8348, 0.5604], ["O", 0.4548, 0.2663, 0.9457], ["Ga", 0.651, 0.7041, 0.7639], ["Mg", 0.6487, 0.2938, 0.5271], ["O", 0.2684, 0.4495, 0.9591], ["Ga", 0.3152, 0.8297, 0.5174], ["Ga", 0.5392, 0.7008, 0.6448], ["Mg", 0.0723, 0.888, 0.8102], ["Ga", 0.8834, 0.2969, 0.5721], ["O", 0.8187, 0.5599, 0.6881], ["Mg", 0.8328, 0.778, 0.8395], ["O", 0.7533, 0.3161, 0.7328], ["Mg", 0.8752, 0.4562, 0.502], ["Ga", 0.0707, 0.3958, 0.7969], ["O", 0.6734, 0.7646, 0.6585], ["O", 0.368, 0.3908, 0.8781], ["O", 0.6155, 0.6391, 0.9877], ["Mg", 0.1026, 0.4671, 0.9446], ["O", 0.6197, 0.1161, 0.9821], ["Mg", 0.6922, 0.135, 0.617], ["O", 0.8172, 0.4064, 0.6009], ["O", 0.3763, 0.3911, 0.621], ["Ga", 0.0845, 0.1678, 0.8014], ["O", 0.8482, 0.3604, 0.8821], ["Mg", 0.6124, 0.8723, 0.5005], ["Mg", 0.4998, 0.4855, 0.7746], ["O", 0.8731, 0.39, 0.4508], ["O", 0.1619, 0.2158, 0.674], ["O", 0.9467, 0.7104, 0.8719], ["Ga", 0.7915, 0.7064, 0.6852], ["Ga", 0.0503, 0.7064, 0.6462], ["O", 0.5774, 0.4198, 0.5734], ["O", 0.2793, 0.9972, 0.6366], ["Mg", 0.9089, 0.9386, 0.6677], ["Mg", 0.2552, 0.34, 0.5877], ["O", 0.6193, 0.5651, 0.7436], ["Mg", 0.7652, 0.5472, 0.5682], ["Mg", 0.0003, 0.3152, 0.9029], ["O", 0.907, 0.5122, 0.7565], ["Ga", 0.8634, 0.6371, 0.913], ["O", 0.3873, 0.878, 0.8858], ["Mg", 0.0471, 0.2626, 0.6384], ["Mg", 0.5133, 0.5251, 0.6965], ["O", 0.5392, 0.3681, 0.6954], ["Mg", 0.123, 0.3366, 0.7094], ["Ga", 0.449, 0.1889, 0.5814], ["O", 0.2524, 0.7896, 0.5622], ["O", 0.7339, 0.5157, 0.9452], ["O", 0.7605, 0.4044, 0.8034], ["Mg", 0.4386, 0.7178, 0.9026], ["O", 0.8721, 0.9549, 0.612], ["O", 0.403, 0.5965, 0.5736], ["Mg", 0.1111, 0.4301, 0.5239], ["Ga", 0.471, 0.4894, 0.6016], ["O", 0.4007, 0.0003, 0.7465], ["O", 0.6068, 0.1283, 0.7253], ["Mg", 0.7466, 0.9407, 0.5736], ["Ga", 0.421, 0.5256, 0.865], ["O", 0.2515, 0.3629, 0.535], ["Mg", 0.8686, 0.7741, 0.6066], ["O", 0.553, 0.2252, 0.6164], ["O", 0.183, 0.1905, 0.9006], ["O", 0.5251, 0.9888, 0.4755], ["O", 0.005, 0.515, 0.8227], ["Mg", 0.5172, 0.0623, 0.5229], ["O", 0.969, 0.1916, 0.5975], ["Ga", 0.1103, 0.7994, 0.726], ["Mg", 0.4791, 0.9493, 0.6149], ["Mg", 0.6355, 0.6265, 0.8471], ["Mg", 0.0971, 0.6603, 0.4983], ["O", 0.9106, 0.7742, 0.6624], ["O", 0.435, 0.0378, 0.5723], ["O", 0.4972, 0.7898, 0.6062], ["O", 0.0278, 0.0403, 0.8198], ["O", 0.9375, 0.1652, 0.8905], ["O", 0.493, 0.4545, 0.492], ["Ga", 0.2448, 0.5352, 0.7311], ["Ga", 0.6729, 0.0596, 0.9366], ["Mg", 0.2229, 0.3199, 0.871], ["O", 0.4641, 0.7773, 0.9539], ["O", 0.0186, 0.3277, 0.9564], ["O", 0.1243, 0.5941, 0.9827], ["O", 0.9728, 0.546, 0.9207], ["O", 0.0223, 0.6815, 0.7348], ["O", 0.0452, 0.518, 0.4772], ["Ga", 0.9637, 0.0458, 0.5845], ["O", 0.6442, 0.9839, 0.6146], ["O", 0.2302, 0.7484, 0.4821], ["Mg", 0.6169, 0.3771, 0.8246], ["Mg", 0.9859, 0.6075, 0.5697], ["O", 0.3374, 0.9469, 0.8152], ["O", 0.2285, 0.449, 0.6889], ["O", 0.2079, 0.6302, 0.6304], ["Mg", 0.7756, 0.1081, 0.5204], ["Ga", 0.7262, 0.4374, 0.9024], ["O", 0.8778, 0.1394, 0.7209], ["O", 0.7741, 0.9229, 0.8568], ["Mg", 0.4606, 0.2965, 0.6563], ["O", 0.5916, 0.7421, 0.8815], ["O", 0.7776, 0.7474, 0.9289], ["Ga", 0.0423, 0.8132, 0.8951], ["Mg", 0.5336, 0.2387, 0.8966], ["O", 0.9652, 0.3441, 0.6802], ["O", 0.3212, 0.9274, 0.4459], ["O", 0.8764, 0.5999, 0.5285], ["O", 0.7705, 0.7568, 0.7342], ["Ga", 0.8656, 0.8606, 0.7561], ["Mg", 0.2688, 0.0282, 0.5749], ["O", 0.0834, 0.0123, 0.4653], ["O", 0.492, 0.5603, 0.9117], ["O", 0.2997, 0.1874, 0.6], ["Mg", 0.4323, 0.9237, 0.9374], ["O", 0.6834, 0.1642, 0.9012], ["O", 0.0395, 0.029, 0.6665], ["Ga", 0.8011, 0.2173, 0.8751], ["Mg", 0.9687, 0.636, 0.7852], ["O", 0.1051, 0.978, 0.5888], ["Mg", 0.2907, 0.8036, 0.85], ["Mg", 0.6762, 0.3407, 0.6113], ["O", 0.1582, 0.2892, 0.8204], ["Ga", 0.4736, 0.0595, 0.706], ["O", 0.6222, 0.3592, 0.8784], ["Ga", 0.9589, 0.5589, 0.7123], ["Ga", 0.6331, 0.8828, 0.8754], ["Ga", 0.4966, 0.711, 0.561], ["O", 0.9634, 0.3683, 0.537], ["O", 0.786, 0.1628, 0.8261], ["O", 0.1249, 0.5812, 0.5461], ["Mg", 0.8289, 0.2679, 0.7839], ["O", 0.3206, 0.0232, 0.9546], ["O", 0.1369, 0.819, 0.8554], ["Mg", 0.0683, 0.0967, 0.9202], ["O", 0.0092, 0.7813, 0.9462], ["O", 0.723, 0.4388, 0.5211], ["O", 0.9881, 0.2741, 0.7797], ["O", 0.115, 0.4225, 0.8887], ["Mg", 0.2837, 0.7161, 0.6683], ["O", 0.9803, 0.9087, 0.7263], ["O", 0.1222, 0.3885, 0.614], ["Ga", 0.6008, 0.2861, 0.7323], ["O", 0.9849, 0.951, 0.9031], ["O", 0.7275, 0.2176, 0.4849], ["O", 0.1435, 0.8144, 0.6699], ["O", 0.2596, 0.973, 0.5212], ["Ga", 0.4241, 0.9996, 0.8577], ["O", 0.4369, 0.6928, 0.6824], ["O", 0.8966, 0.9066, 0.4471], ["Ga", 0.7483, 0.0621, 0.7272], ["Ga", 0.2301, 0.0313, 0.4745], ["Ga", 0.166, 0.4931, 0.6457], ["Mg", 0.4014, 0.4253, 0.9326], ["Mg", 0.7555, 0.4725, 0.7513], ["Mg", 0.7108, 0.0241, 0.8184], ["Mg", 0.8841, 0.492, 0.6411], ["O", 0.7479, 0.2144, 0.5664], ["Ga", 0.5887, 0.5039, 0.5263], ["O", 0.5616, 0.9623, 0.8325], ["O", 0.3922, 0.5419, 0.7413], ["Mg", 0.6349, 0.6601, 0.9329], ["O", 0.7651, 0.5638, 0.8732], ["O", 0.554, 0.552, 0.641], ["O", 0.03, 0.5625, 0.6649], ["O", 0.7509, 0.2398, 0.6522], ["O", 0.1398, 0.4461, 0.7536], ["Ga", 0.2753, 0.145, 0.6522], ["O", 0.2739, 0.1726, 0.4722], ["O", 0.5191, 0.7763, 0.7639], ["Mg", 0.2472, 0.6362, 0.5753]]}, "structure_after_r2scan": {"lattice_angstrom": [[12.272, 0.0, 0.0], [0.0, 12.272, 0.0], [0.0, 0.0, 35.591]], "sites_fractional": [["Ga", 0.9982, 0.9892, 0.421], ["Ga", 0.2728, 0.2515, 0.4271], ["Ga", 0.9856, 0.472, 0.4319], ["Ga", 0.2608, 0.7858, 0.4328], ["Ga", 0.4601, 0.9805, 0.4297], ["Ga", 0.7728, 0.2768, 0.4401], ["Ga", 0.466, 0.4587, 0.44], ["Ga", 0.7882, 0.8039, 0.4333], ["Sb", 0.1248, 0.3674, 0.3891], ["Sb", 0.3811, 0.1242, 0.3825], ["Sb", 0.1252, 0.8658, 0.3819], ["Sb", 0.3781, 0.6275, 0.3971], ["Sb", 0.6239, 0.3753, 0.3946], ["Sb", 0.8726, 0.137, 0.3905], ["Sb", 0.6215, 0.8766, 0.3905], ["Sb", 0.8765, 0.6313, 0.3938], ["Ga", 0.9993, 0.2497, 0.3445], ["Ga", 0.2502, 0.9997, 0.3428], ["Ga", 0.9927, 0.7406, 0.3435], ["Ga", 0.2515, 0.5041, 0.3484], ["Ga", 0.5096, 0.2568, 0.3447], ["Ga", 0.7486, 0.0042, 0.3469], ["Ga", 0.5012, 0.7447, 0.3472], ["Ga", 0.7478, 0.5038, 0.3487], ["Sb", 0.125, 0.125, 0.3017], ["Sb", 0.375, 0.375, 0.3017], ["Sb", 0.125, 0.625, 0.3017], ["Sb", 0.375, 0.875, 0.3017], ["Sb", 0.625, 0.125, 0.3017], ["Sb", 0.875, 0.375, 0.3017], ["Sb", 0.625, 0.625, 0.3017], ["Sb", 0.875, 0.875, 0.3017], ["Ga", 0.0, 0.0, 0.2586], ["Ga", 0.25, 0.25, 0.2586], ["Ga", 0.0, 0.5, 0.2586], ["Ga", 0.25, 0.75, 0.2586], ["Ga", 0.5, 0.0, 0.2586], ["Ga", 0.75, 0.25, 0.2586], ["Ga", 0.5, 0.5, 0.2586], ["Ga", 0.75, 0.75, 0.2586], ["Sb", 0.125, 0.375, 0.2155], ["Sb", 0.375, 0.125, 0.2155], ["Sb", 0.125, 0.875, 0.2155], ["Sb", 0.375, 0.625, 0.2155], ["Sb", 0.625, 0.375, 0.2155], ["Sb", 0.875, 0.125, 0.2155], ["Sb", 0.625, 0.875, 0.2155], ["Sb", 0.875, 0.625, 0.2155], ["Ga", 0.0, 0.25, 0.1724], ["Ga", 0.25, 0.0, 0.1724], ["Ga", 0.0, 0.75, 0.1724], ["Ga", 0.25, 0.5, 0.1724], ["Ga", 0.5, 0.25, 0.1724], ["Ga", 0.75, 0.0, 0.1724], ["Ga", 0.5, 0.75, 0.1724], ["Ga", 0.75, 0.5, 0.1724], ["Sb", 0.125, 0.125, 0.1293], ["Sb", 0.375, 0.375, 0.1293], ["Sb", 0.125, 0.625, 0.1293], ["Sb", 0.375, 0.875, 0.1293], ["Sb", 0.625, 0.125, 0.1293], ["Sb", 0.875, 0.375, 0.1293], ["Sb", 0.625, 0.625, 0.1293], ["Sb", 0.875, 0.875, 0.1293], ["Ga", 0.0008, 0.9969, 0.0836], ["Ga", 0.2537, 0.2495, 0.0877], ["Ga", 0.9961, 0.4997, 0.0842], ["Ga", 0.2463, 0.7557, 0.0857], ["Ga", 0.4958, 0.0022, 0.086], ["Ga", 0.75, 0.2538, 0.0847], ["Ga", 0.5017, 0.4954, 0.0848], ["Ga", 0.7542, 0.748, 0.0841], ["Sb", 0.1313, 0.3716, 0.0458], ["Sb", 0.3707, 0.1276, 0.0417], ["Sb", 0.1274, 0.8714, 0.0367], ["Sb", 0.3735, 0.6272, 0.0451], ["Sb", 0.6198, 0.3692, 0.0371], ["Sb", 0.8868, 0.1396, 0.042], ["Sb", 0.6199, 0.8757, 0.0439], ["Sb", 0.8777, 0.6254, 0.0365], ["Ga", 0.0434, 0.2344, 0.9965], ["Ga", 0.2285, 0.0284, 0.9958], ["Ga", 0.0422, 0.7105, 0.9923], ["Ga", 0.2406, 0.5136, 0.0036], ["Ga", 0.5104, 0.2207, 0.9932], ["Ga", 0.7324, 0.0284, 0.01], ["Ga", 0.5086, 0.7329, 0.0019], ["Ga", 0.7157, 0.5281, 0.9981], ["O", 0.3457, 0.6559, 0.8589], ["O", 0.4849, 0.2214, 0.5319], ["Ga", 0.6487, 0.9134, 0.6601], ["O", 0.2373, 0.6868, 0.7224], ["Ga", 0.2602, 0.9928, 0.7699], ["Ga", 0.1324, 0.9481, 0.6408], ["O", 0.426, 0.1244, 0.8802], ["O", 0.7609, 0.9695, 0.7688], ["O", 0.9328, 0.7951, 0.7977], ["O", 0.8632, 0.6118, 0.6061], ["O", 0.3578, 0.3584, 0.448], ["O", 0.1089, 0.1074, 0.9764], ["O", 0.7822, 0.7952, 0.5621], ["Mg", 0.4007, 0.7013, 0.7361], ["O", 0.7386, 0.7817, 0.4827], ["Mg", 0.0278, 0.0626, 0.7214], ["O", 0.8998, 0.0256, 0.5368], ["O", 0.0278, 0.7481, 0.5978], ["Mg", 0.8478, 0.4663, 0.8393], ["O", 0.7189, 0.6952, 0.8087], ["O", 0.507, 0.9484, 0.672], ["O", 0.1547, 0.0988, 0.7594], ["Mg", 0.9674, 0.9388, 0.4955], ["Mg", 0.4768, 0.9104, 0.786], ["O", 0.5446, 0.3296, 0.7766], ["O", 0.9948, 0.7913, 0.5167], ["O", 0.172, 0.8684, 0.7661], ["Mg", 0.8726, 0.8696, 0.9416], ["Mg", 0.3603, 0.3107, 0.5019], ["O", 0.3942, 0.1631, 0.6805], ["Ga", 0.8398, 0.7425, 0.5191], ["O", 0.4621, 0.8025, 0.5216], ["O", 0.5252, 0.5161, 0.8263], ["O", 0.7866, 0.9875, 0.9618], ["O", 0.5808, 0.9579, 0.9158], ["Mg", 0.3241, 0.149, 0.9239], ["Mg", 0.0448, 0.5547, 0.8746], ["O", 0.7593, 0.9612, 0.6884], ["Ga", 0.8348, 0.2616, 0.6917], ["O", 0.6589, 0.998, 0.5318], ["O", 0.6166, 0.6309, 0.5504], ["Mg", 0.9186, 0.028, 0.8618], ["Mg", 0.0976, 0.8346, 0.5596], ["O", 0.4539, 0.2611, 0.9457], ["Ga", 0.6481, 0.7, 0.7637], ["Mg", 0.6425, 0.2929, 0.5255], ["O", 0.268, 0.4451, 0.9595], ["Ga", 0.3113, 0.8302, 0.5169], ["Ga", 0.5348, 0.6977, 0.6446], ["Mg", 0.0678, 0.8846, 0.8105], ["Ga", 0.8763, 0.2965, 0.5723], ["O", 0.8149, 0.5587, 0.6877], ["Mg", 0.8292, 0.7721, 0.8402], ["O", 0.7484, 0.3127, 0.7327], ["Mg", 0.8709, 0.4555, 0.5018], ["Ga", 0.0661, 0.3915, 0.7975], ["O", 0.6686, 0.7612, 0.6587], ["O", 0.3598, 0.3902, 0.8778], ["O", 0.6166, 0.6369, 0.9892], ["Mg", 0.1021, 0.4619, 0.9456], ["O", 0.6194, 0.1131, 0.9825], ["Mg", 0.6866, 0.1336, 0.6167], ["O", 0.8101, 0.4051, 0.6018], ["O", 0.3673, 0.3934, 0.6223], ["Ga", 0.0795, 0.1639, 0.8016], ["O", 0.8387, 0.3585, 0.8821], ["Mg", 0.6087, 0.872, 0.4992], ["Mg", 0.4959, 0.4814, 0.7741], ["O", 0.8693, 0.3894, 0.4511], ["O", 0.1581, 0.2149, 0.6738], ["O", 0.9435, 0.704, 0.8726], ["Ga", 0.7877, 0.705, 0.685], ["Ga", 0.047, 0.704, 0.6459], ["O", 0.5684, 0.4171, 0.5736], ["O", 0.2736, 0.9949, 0.6368], ["Mg", 0.9054, 0.9363, 0.6681], ["Mg", 0.2493, 0.3385, 0.5877], ["O", 0.615, 0.5616, 0.7431], ["Mg", 0.7627, 0.5472, 0.5679], ["Mg", 0.9856, 0.3213, 0.9046], ["O", 0.9033, 0.5079, 0.7559], ["Ga", 0.8555, 0.6298, 0.9143], ["O", 0.3856, 0.8737, 0.8862], ["Mg", 0.042, 0.2614, 0.6386], ["Mg", 0.5093, 0.5222, 0.6965], ["O", 0.5332, 0.365, 0.6954], ["Mg", 0.1181, 0.3341, 0.7098], ["Ga", 0.4444, 0.1864, 0.581], ["O", 0.2502, 0.7921, 0.5628], ["O", 0.7316, 0.5157, 0.9448], ["O", 0.7552, 0.4017, 0.8032], ["Mg", 0.4373, 0.7145, 0.9014], ["O", 0.8696, 0.9523, 0.6124], ["O", 0.3976, 0.5973, 0.5741], ["Mg", 0.1066, 0.4297, 0.5238], ["Ga", 0.4637, 0.4884, 0.6016], ["O", 0.3958, 0.9941, 0.7456], ["O", 0.6018, 0.1238, 0.7255], ["Mg", 0.7445, 0.9399, 0.5726], ["Ga", 0.4163, 0.5221, 0.8645], ["O", 0.2457, 0.3598, 0.5352], ["Mg", 0.8669, 0.7742, 0.6065], ["O", 0.5462, 0.2228, 0.6167], ["O", 0.1876, 0.1815, 0.9005], ["O", 0.5198, 0.9866, 0.4752], ["O", 0.9992, 0.5103, 0.8231], ["Mg", 0.5108, 0.0592, 0.5224], ["O", 0.9619, 0.1903, 0.598], ["Ga", 0.1053, 0.7963, 0.7261], ["Mg", 0.4782, 0.9466, 0.6142], ["Mg", 0.6302, 0.6234, 0.8469], ["Mg", 0.0938, 0.6586, 0.4973], ["O", 0.9072, 0.772, 0.6625], ["O", 0.431, 0.0354, 0.5725], ["O", 0.4945, 0.7877, 0.6063], ["O", 0.0217, 0.0364, 0.8198], ["O", 0.9351, 0.1652, 0.8904], ["O", 0.4924, 0.4511, 0.4922], ["Ga", 0.24, 0.5328, 0.7316], ["Ga", 0.6739, 0.0554, 0.9375], ["Mg", 0.2167, 0.3143, 0.8721], ["O", 0.4751, 0.7697, 0.9527], ["O", 0.0181, 0.3216, 0.957], ["O", 0.1249, 0.5917, 0.9821], ["O", 0.9648, 0.5371, 0.9216], ["O", 0.0176, 0.6788, 0.7353], ["O", 0.0409, 0.5157, 0.4777], ["Ga", 0.9587, 0.0447, 0.5845], ["O", 0.6421, 0.9814, 0.6142], ["O", 0.2269, 0.7474, 0.4824], ["Mg", 0.6117, 0.372, 0.8245], ["Mg", 0.9826, 0.609, 0.5686], ["O", 0.3343, 0.9435, 0.8151], ["O", 0.2213, 0.4471, 0.6896], ["O", 0.2041, 0.6286, 0.6306], ["Mg", 0.7698, 0.1073, 0.5196], ["Ga", 0.7159, 0.4373, 0.9023], ["O", 0.8728, 0.1352, 0.7205], ["O", 0.7727, 0.9195, 0.8563], ["Mg", 0.4531, 0.2949, 0.6562], ["O", 0.5901, 0.7411, 0.8804], ["O", 0.7754, 0.7458, 0.9292], ["Ga", 0.0383, 0.8094, 0.8954], ["Mg", 0.5347, 0.2304, 0.8977], ["O", 0.961, 0.3405, 0.6809], ["O", 0.3179, 0.926, 0.4461], ["O", 0.8717, 0.5997, 0.5281], ["O", 0.7667, 0.7542, 0.7341], ["Ga", 0.8614, 0.8571, 0.7565], ["Mg", 0.2654, 0.0242, 0.5748], ["O", 0.0805, 0.0119, 0.4656], ["O", 0.4894, 0.5572, 0.9105], ["O", 0.2961, 0.1867, 0.6003], ["Mg", 0.4344, 0.9176, 0.9381], ["O", 0.6836, 0.1603, 0.902], ["O", 0.0364, 0.0263, 0.6672], ["Ga", 0.7977, 0.2143, 0.8748], ["Mg", 0.9634, 0.6316, 0.7853], ["O", 0.1003, 0.9774, 0.5887], ["Mg", 0.2871, 0.8017, 0.8502], ["Mg", 0.669, 0.3386, 0.6107], ["O", 0.1522, 0.2847, 0.8212], ["Ga", 0.4691, 0.056, 0.7054], ["O", 0.6143, 0.3554, 0.8785], ["Ga", 0.9542, 0.5578, 0.7121], ["Ga", 0.6319, 0.8815, 0.8753], ["Ga", 0.4923, 0.7103, 0.5608], ["O", 0.9577, 0.3706, 0.5385], ["O", 0.7793, 0.1615, 0.8259], ["O", 0.122, 0.5819, 0.546], ["Mg", 0.8236, 0.2656, 0.7838], ["O", 0.3231, 0.0167, 0.9554], ["O", 0.1331, 0.8162, 0.8557], ["Mg", 0.0672, 0.0983, 0.9208], ["O", 0.009, 0.7764, 0.9463], ["O", 0.7198, 0.4375, 0.5228], ["O", 0.9828, 0.2704, 0.7799], ["O", 0.1086, 0.4178, 0.8893], ["Mg", 0.2794, 0.715, 0.6685], ["O", 0.9752, 0.9053, 0.7266], ["O", 0.1167, 0.3871, 0.6143], ["Ga", 0.5962, 0.2819, 0.7317], ["O", 0.9815, 0.9477, 0.9035], ["O", 0.7249, 0.2182, 0.4846], ["O", 0.1389, 0.8122, 0.6704], ["O", 0.2565, 0.9736, 0.5211], ["Ga", 0.4217, 0.9953, 0.8578], ["O", 0.4326, 0.6908, 0.6823], ["O", 0.8928, 0.9067, 0.4473], ["Ga", 0.7435, 0.0579, 0.7268], ["Ga", 0.2278, 0.0309, 0.4738], ["Ga", 0.1634, 0.491, 0.6457], ["Mg", 0.3994, 0.4204, 0.932], ["Mg", 0.7512, 0.4691, 0.7512], ["Mg", 0.7086, 0.0204, 0.8181], ["Mg", 0.8799, 0.4918, 0.6407], ["O", 0.7416, 0.2135, 0.5665], ["Ga", 0.5845, 0.5022, 0.5269], ["O", 0.559, 0.959, 0.8322], ["O", 0.3878, 0.5391, 0.7413], ["Mg", 0.6279, 0.6687, 0.935], ["O", 0.7593, 0.5611, 0.8729], ["O", 0.5489, 0.5489, 0.6411], ["O", 0.0263, 0.5606, 0.6649], ["O", 0.7432, 0.2369, 0.6528], ["O", 0.1381, 0.4427, 0.755], ["Ga", 0.2705, 0.1423, 0.652], ["O", 0.2723, 0.1724, 0.4721], ["O", 0.5161, 0.7725, 0.7643], ["Mg", 0.2428, 0.638, 0.5753]]}, "definitions": "The barrier for holes is the channel's valence edge less the insulator's, and that for electrons is the insulator's conduction edge less the channel's. By our own rule, the glass's valence edge passes over one filled level for every 20 anions, which in oxides usually puts it 0.2 to 0.7 eV under the highest, and with nitrogen can put it further. Its conduction edge passes over up to as many empty levels that are spread over fewer than ten atoms.", "run_times": ["r²SCAN and HSE06 on the channel's crystal in our DFT code (8 atoms): 64 s on 16 vCPUs (AMD EPYC).", "melt, quench and vibrations of the glass with PET-MAD, 6 runs (132 atoms): 2,598 to 3,046 s each on 4 vCPUs (AMD EPYC).", "r²SCAN relaxation of the glass in our DFT code, 6 runs (132 atoms): 172 to 951 s each on 16 vCPUs (AMD EPYC, Intel Xeon).", "levels of the glass in our DFT code, once with HSE06 and twice with dielectric-dependent PBE0, 6 runs (132 atoms): 370 to 1,791 s each on 16 vCPUs (AMD EPYC, Intel Xeon).", "melt and quench of the insulator on the channel with PET-MAD, 10 runs (298 atoms): 902 to 1,756 s each on 16 vCPUs (AMD EPYC, Intel Xeon).", "r²SCAN relaxation of the stack in our DFT code, 10 runs (298 atoms): 430 to 1,107 s each on 16 vCPUs (AMD EPYC, Intel Xeon)."]}